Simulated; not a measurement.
{"formula": "Ag2SnSe2S", "space_group": "Cmc2_1", "property": "point defect", "of": {"defect": "S on Se's site"}, "method": {"name": "DD-RSH-CAM supercell at one k-point, with the atoms held where r²SCAN+rVV10 left them after a search in PBEsol, and corrected for its size", "program": "VASP 6.6.1, with our DFT code for the band gap and the permittivities, and pydefect 0.10.1 for the correction", "known_error": "This sort of defect wasn't checked systematically, but donors' levels deeper than 0.1 eV were 0.4 eV from measured ones on average, and anion vacancies' 0.2 eV."}, "notes": ["Those differ slightly, which adds to the error of any difference between the runs, and can by itself fail a check.", "An electron that might trap itself beside it wasn't sought. Only the nearest neighbours are listed, so longer bonds may be left out.", "The remaining notes are on the crystal's structure and ground state.", "r²SCAN+rVV10 puts Cu's and Ag's filled d levels too high, so such a compound's gap is typically 0.6 to 1.1 eV too narrow, and can close."], "caution": "Some of these results are doubtful; see the notes after them.", "values": {"host_band_gap_eV": 1.06, "stable_charges": [0], "transition_levels": []}, "structure": {"cell": {"a": 12.493, "b": 7.324, "c": 6.826}, "sites": [["Ag", "8b", 0.1465, 0.1598, 0], ["Sn", "4a", 0, 0.3315, 0.4779], ["Se", "8b", 0.1699, 0.178, 0.3801], ["S", "4a", 0, 0.3517, 0.8466]], "relaxed_in": "r²SCAN+rVV10", "starting_structure": "a calculated one from the Alexandria database"}, "ground_state": {"method": "r²SCAN+rVV10", "program": "our DFT code", "energy_above_hull_meV_per_atom": 39, "magnetic_order": "none"}, "notes_on_the_results": {"notes": ["Charges from +2 to −2 were calculated, in a supercell of 48 atoms whose images lie 10.0 Å apart. There, at one mean-value k-point, away from Γ, VASP relaxed 17 defect structures with PBEsol, and then, with r²SCAN+rVV10, the best at each charge that the defect held. A relaxation stops, often at its first step in the second functional, once it is predicted to gain under 4 meV more in the first or 8 meV in the second, and that gain is counted. One that runs out of steps may have up to 50 meV left. The size correction (after Kumagai and Oba) uses a static permittivity of 10.4 to 13.2 by axis, from our DFT code's perturbation theory with r²SCAN. That functional gives this crystal a direct gap of only 0.35 eV, so the permittivity is a rough one, from a coarse k-mesh that avoids the points of high symmetry.", "VASP then ran DD-RSH-CAM on two of the defect's structures and on the perfect cell, with the atoms held. Those are the states that were stable in r²SCAN or might become so, and the hybrid hasn't tested any other charge. The valence-band top is the perfect cell's highest level, moved by r²SCAN's step from its k-point to the true top, and the gap of 1.1 eV is DD-RSH-CAM's by our DFT code. These values leave out spin–orbit coupling, which hardly changes the ground state's gap. DD-RSH-CAM's share of exact exchange falls from 100% at short range to 11% at long range, which is the inverse of the crystal's electronic permittivity, and is half way between at 0.4 Å.", "The defect is neutral at every Fermi level, with no level found in the gap. No positive state was found to be stable in the gap. No negative state was found to be stable in the gap (though the crossing (0/−2) lies only 0.37 eV inside the conduction band).", "Counting from the valence-band top, the study from r²SCAN+rVV10's energies, in HSE06's gap of 0.8 eV, has no level in the gap.", "At a charge of 0, it has 1 Sn at 2.38 Å and 3 Ag at 2.50 to 2.60 Å, where Se had 1 Sn at 2.49 Å and 3 Ag at 2.61 to 2.71 Å.", "At a charge of −2 at least one starting structure didn't settle, or rearranged the whole cell, and is left out."]}, "run_times": {"this_property": ["Our DFT code, r²SCAN DFPT permittivity and Born charges with their ground state (12 atoms, 120 k-points, further k-points of its own for the field's response): 4.3 min on 16 vCPUs (Intel Xeon).", "Our DFT code, RPA@r²SCAN dielectric matrix at one q-point with its ground state (12 atoms, 4 k-points, 1,303 empty bands, 150 eV screening cutoff): 51 s on 16 vCPUs (AMD EPYC).", "Our DFT code, DD-RSH-CAM single point (12 atoms, 60 k-points): 4.7 min on 16 vCPUs (AMD EPYC).", "Our DFT code, DD-RSH-CAM's screened stand-in single point with band energies (12 atoms, 60 k-points, bands at 1 k-point): 6.0 min on 16 vCPUs (AMD EPYC).", "Our DFT code, r²SCAN single point, 2 runs (12 atoms): 26 s (36 k-points) and 39 s (120 k-points) on 4 vCPUs (Intel Xeon).", "Our DFT code, r²SCAN single point with band energies (12 atoms, 72 k-points, bands at 84 k-points): 13 s on 16 vCPUs (AMD EPYC).", "Our DFT code, r²SCAN single point with band energies, 2 runs (12 atoms): 22 s (64 k-points, bands at 4 k-points) and 36 s (72 k-points, bands at 8 k-points) on 4 vCPUs.", "Our DFT code, HSE06 single point with band energies, 2 runs (12 atoms, 60 k-points): 3.0 min (bands at 1 k-point) and 5.2 min (bands at 5 k-points) on 16 vCPUs (AMD EPYC).", "Our DFT code, HSE06 single point (12 atoms, 60 k-points): 1.9 min on 16 vCPUs (AMD EPYC).", "Our DFT code, r²SCAN DFPT permittivity and Born charges with their ground state (12 atoms, 36 k-points): 4.1 min on 16 vCPUs (AMD EPYC).", "Our DFT code, r²SCAN DFPT Γ-point phonons with their ground state (12 atoms, 36 k-points): 16 min on 16 vCPUs (AMD EPYC).", "pydefect, finite-size charge corrections, 16 runs: 2 to 4 s each on 4 vCPUs (Intel Xeon), summing to 39 s.", "Its runs, timed or not, include those on the perfect crystal, and the semilocal search for the defect's structures."]}}